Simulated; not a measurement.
{"formula": "CaPuF6", "space_group": "R-3m", "property": "electric field gradients and quadrupole couplings", "method": {"name": "r²SCAN+U (U = 1 eV on Pu)", "program": "dft", "known_error": "In our tests on 74 crystals, none a known magnet or with a U, 83 quadrupole couplings lay typically 10% from the measured ones, but small ones can be far off, and in four salts with nearly degenerate d orbitals Fe's Mössbauer splittings were mostly 1.6 to 3 times too large."}, "notes": ["The gradients are for atoms at rest. Vzz is the tensor's principal value of largest size. A coupling is the size of eQVzz/h, for the isotope's tabulated quadrupole moment Q (Stone, IAEA, INDC(NDS)-0833, 2021).", "Spin–orbit coupling is left out, which can move the gradients at and beside Pu. In our tests it moved some heavy elements' by next to nothing, and Bi's in Bi₂Se₃ by over half.", "The gradients are those of the magnetic state, whose order, uneven filling of the orbitals or slight distortion can give a site a gradient or an asymmetry that the structure's symmetry forbids. Where it makes a site's atoms differ, the largest is given. An NQR line leaves out the hyperfine field of that order, which would split it.", "The remaining notes are on the crystal's structure and ground state.", "r²SCAN+U can choose the wrong magnetic order, or give one to a crystal that really has none."], "caution": "The crystal's structure or ground state is in some doubt; see the notes after the results.", "values": {"sites": {"Ca": {"Vzz_1e21_V_per_m2": -0.24, "asymmetry": 0.0, "Vzz_axis": "along c", "isotope": "43Ca", "quadrupole_coupling_size_MHz": 0.241, "highest_NQR_line_MHz": 0.052}, "Pu": {"Vzz_1e21_V_per_m2": null}, "F": {"Vzz_1e21_V_per_m2": 4.9, "asymmetry": 0.07}}}, "structure": {"cell": {"a": 6.143, "c": 15.778}, "sites": [["Ca", "3a", 0, 0, 0], ["Pu", "3b", 0, 0, 0.5], ["F", "18h", 0.162, 0.838, 0.5829]], "relaxed_in": "r²SCAN+U (U = 1 eV on Pu)", "starting_structure": "a calculated one from the Open Quantum Materials Database"}, "ground_state": {"method": "r²SCAN+U", "program": "dft", "energy_above_hull_meV_per_atom": 70, "magnetic_order": "ferromagnetic", "kind_of_order_is_decided_in_this_method": false}, "notes_on_the_results": {"notes": ["In 10²¹ V/m², Vzz comes out as −38.5 (asymmetry 0.00) at Pu. That isn't given as a value, since the f shell may be partly filled, and this calculation can't be relied on for which of its orbitals are filled.", "The remaining notes are on the crystal's structure and ground state.", "The crystal's relaxation began in space group Fm-3m with 8 atoms in the primitive cell, and didn't keep that symmetry.", "The ground state's moments on plutonium are the spins alone, without the orbital moments that spin–orbit coupling brings. The real moments on plutonium, and their order, may be quite different, or they may vanish.", "The magnetic order is undecided, since the lowest states are too close to rank with confidence.", "The gap depends on the order: in r²SCAN+U and on the same k-points, another state, with opposed spins and no net moment, has a gap that is 0.06 eV wider.", "The electrons with a U may settle in several states, and this is the lowest that a search found in this cell. An order of f orbitals can distort a crystal far more here than it really does."]}, "run_times": {"this_property": ["r²SCAN+U single point with electric field gradients (8 atoms, 6×6×6 k-mesh, spin-polarised): 42 s on 4 vCPUs (Intel Xeon)."]}}